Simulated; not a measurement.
{"formula": "LiC2O2", "space_group": "C2/m", "property": "elastic stiffness", "method": {"name": "r²SCAN, from the stresses under strains of about 1% with the atoms relaxed, at 0 K", "program": "dft", "known_error": "In our tests of r²SCAN on semiconductors and insulators without moments, the bulk modulus was typically 6% from the measured one (167 crystals), and the shear modulus 4%, mostly too high (57)."}, "notes": ["The constants are the independent ones, in Voigt's notation, with x along a and y in the plane of a and b.", "The first three moduli are a polycrystal's, as Hill's means of Reuss's and Voigt's bounds, and they give the sound speeds and the Debye temperature. The hydrostatic bulk modulus is a single crystal's, in the limit of zero pressure. The minimum conductivity is Cahill's estimate of what vibrations alone would carry in the same solid fully disordered, at high temperature, and isn't the crystal's.", "An elastically stable crystal can still have unstable vibrations.", "The remaining notes are on the crystal's structure and ground state.", "The gap in r²SCAN is typically 20 to 30% too narrow, by our tests."], "caution": "Some of these results are doubtful; see the notes after them.", "structure": {"cell": {"a": 7.126, "b": 9.53, "c": 3.294, "beta": 101.2}, "sites": [["Li", "4g", 0, 0.1459, 0], ["C", "4h", 0, 0.3914, 0.5], ["C", "4i", 0.3603, 0, 0.334], ["O", "4h", 0, 0.2597, 0.5], ["O", "4i", 0.1925, 0, 0.1342]], "relaxed_in": "r²SCAN", "starting_structure": "a calculated one from the Materials Project"}, "values": {"bulk_modulus_GPa": 44.5, "shear_modulus_GPa": 16.2, "young_modulus_GPa": 43.5, "poisson_ratio": 0.34, "elastically_stable": true, "elastic_constants_GPa": {"C11": 112, "C12": 25.2, "C13": 36.2, "C22": 116, "C23": 35.5, "C33": 62.2, "C44": 12.0, "C55": 27.6, "C66": 15.1, "C15": 43.9, "C25": 4.0, "C35": 6.0, "C46": 10.1}, "density_g_per_cm3": 1.91, "hydrostatic_bulk_modulus_GPa": 35.2, "bulk_modulus_bounds_GPa": [35.2, 53.7], "shear_modulus_bounds_GPa": [8.7, 23.8], "universal_anisotropy_index": 9.2, "bulk_over_shear_modulus": 2.74, "young_moduli_along_x_y_z_GPa": [29.9, 95.4, 39.1], "linear_compressibilities_along_x_y_z_per_TPa": [18.3, 3.8, 6.26], "longitudinal_sound_speed_km_per_s": 5.89, "transverse_sound_speed_km_per_s": 2.92, "mean_sound_speed_km_per_s": 3.28, "debye_temperature_K": 439, "minimum_lattice_thermal_conductivity_W_per_m_K": 1.3}, "ground_state": {"method": "r²SCAN", "program": "dft", "energy_above_hull_meV_per_atom": 294, "magnetic_order": "none"}, "notes_on_the_results": {"notes": ["The crystal is so anisotropic that its polycrystal's moduli are only a rough guide."]}, "run_times": {"this_property": ["r²SCAN relaxation in a fixed cell for the elastic constants, 9 runs (10 atoms, 175 k-points): from 4 s (2 steps) to 14 s (7 steps) on 16 vCPUs, summing to 77 s."]}}